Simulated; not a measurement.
{"formula": "Co2NiGa2", "space_group": "Cmcm", "property": "electric field gradients and quadrupole couplings", "method": {"name": "r²SCAN", "program": "our DFT code", "known_error": "In our tests on 74 crystals, none a known magnet or with a U, 83 quadrupole couplings lay typically 10% from the measured ones, but small ones can be far off, and in four salts with nearly degenerate d orbitals Fe's Mössbauer splittings were mostly 1.6 to 3 times too large."}, "notes": ["The gradients are for atoms at rest. Vzz is the tensor's principal value of largest size. A coupling is the size of eQVzz/h, for the isotope's tabulated quadrupole moment Q (Stone, IAEA, INDC(NDS)-0833, 2021). A site's number counts its element's sites in the structure's order.", "The gradient at Ni is less sure than the known error says. In our repeats of gradients over 0.3 × 10²¹ V/m² that passed our other checks, our DFT code's and VASP's sizes differed by over a quarter at 17 of 48 sites of Ni and 12 of 44 of Ir, against 4% of all others.", "The gradients are those of the magnetic state, whose order, uneven filling of the orbitals or slight distortion can give a site a gradient or an asymmetry that the structure's symmetry forbids. Where it makes a site's atoms differ, the largest is given. An NQR line leaves out the hyperfine field of that order, which would split it.", "The remaining notes are on the crystal's structure and ground state.", "r²SCAN puts the magnetic metals Cr, Fe and Co too low in energy beside many of their compounds, so one that has been made can seem unstable, most of all where that element is among its competing phases.", "r²SCAN can give a metal moments that are too large, or that the real one lacks, and can choose the wrong order."], "caution": "Some of these results are doubtful; see the notes after them.", "structure": {"cell": {"a": 2.938, "b": 20.085, "c": 3.956}, "sites": [["Co", "4c", 0, 0.0518, 0.25], ["Co", "4c", 0, 0.2497, 0.25], ["Ni", "4c", 0, 0.8511, 0.25], ["Ga", "4c", 0, 0.4513, 0.25], ["Ga", "4c", 0, 0.6516, 0.25]], "relaxed_in": "r²SCAN", "starting_structure": "a calculated one from the Alexandria database"}, "values": {"sites": {"Co1": {"Vzz_1e21_V_per_m2": 0.85, "asymmetry": 0.97, "isotope": "59Co", "quadrupole_coupling_size_MHz": 8.67, "highest_NQR_line_MHz": 1.67}, "Co2": {"Vzz_1e21_V_per_m2": 2.71, "asymmetry": 0.29, "isotope": "59Co", "quadrupole_coupling_size_MHz": 27.6, "highest_NQR_line_MHz": 5.86}, "Ni": {"Vzz_1e21_V_per_m2": 2.04, "asymmetry": 0.48, "isotope": "61Ni", "quadrupole_coupling_size_MHz": 7.97, "highest_NQR_line_MHz": 4.14}, "Ga1": {"Vzz_1e21_V_per_m2": 1.27, "asymmetry": 0.46, "Vzz_axis": "along b", "isotope": "69Ga", "quadrupole_coupling_size_MHz": 5.26, "highest_NQR_line_MHz": 2.72}, "Ga2": {"Vzz_1e21_V_per_m2": -1.05, "asymmetry": 0.65, "Vzz_axis": "along b", "isotope": "69Ga", "quadrupole_coupling_size_MHz": 4.35, "highest_NQR_line_MHz": 2.32}}}, "ground_state": {"method": "r²SCAN", "program": "our DFT code", "energy_above_hull_meV_per_atom": 54, "magnetic_order": "ferromagnetic"}, "notes_on_the_results": {"notes": ["By Löwdin's projections, Ga1's p orbital along the axis of Vzz holds 0.81 electrons, and the two across it 0.82 each on average; Ga2's p orbital along the axis of Vzz holds 0.92 electrons, and the two across it 0.87 each on average. These counts move charge from anions to cations, so they compare only between sites with like neighbours, and to about 0.03 electron. In our tests an imbalance of under 0.2 electron followed the gradient poorly.", "At Co1, Co2 and Ni, a coarser mesh of k-points may change the gradient by up to a quarter, or by 0.04 × 10²¹ V/m² where it is small.", "Where the asymmetry is near 1, Vzz's sign and axis say little."]}, "run_times": {"this_property": ["Our DFT code, r²SCAN single point with electric field gradients, 2 runs (10 atoms, spin-polarised): 59 s (2,000 k-points) and 1.7 min (3,960 k-points) on 16 vCPUs (AMD EPYC).", "Our DFT code, r²SCAN single point (10 atoms, 800 k-points, spin-polarised): 65 s on 16 vCPUs (Intel Xeon).", "Together these used 60 vCPU-minutes."]}}